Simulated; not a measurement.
{"formula": "La6Zn2Ga", "space_group": "Fmmm", "property": "electric field gradients and quadrupole couplings", "method": {"name": "r²SCAN", "program": "dft", "known_error": "In our tests on 74 crystals, none a known magnet or with a U, 83 quadrupole couplings lay typically 10% from the measured ones, but small ones can be far off, and in four salts with nearly degenerate d orbitals Fe's Mössbauer splittings were mostly 1.6 to 3 times too large."}, "notes": ["The gradients are for atoms at rest. Vzz is the tensor's principal value of largest size. A coupling is the size of eQVzz/h, for the isotope's tabulated quadrupole moment Q (Stone, IAEA, INDC(NDS)-0833, 2021). A site's number counts its element's sites in the structure's order.", "The gradients are those of the magnetic state, whose order, uneven filling of the orbitals or slight distortion can give a site a gradient or an asymmetry that the structure's symmetry forbids. Where it makes a site's atoms differ, the largest is given. An NQR line leaves out the hyperfine field of that order, which would split it.", "The remaining notes are on the crystal's structure and ground state.", "r²SCAN can give a metal moments that are too large, or that the real one lacks, and can choose the wrong order."], "caution": "Some of these results are doubtful; see the notes after them.", "values": {"sites": {"La1": {"Vzz_1e21_V_per_m2": 7.36, "asymmetry": 0.12, "isotope": "139La", "quadrupole_coupling_size_MHz": 36.7, "highest_NQR_line_MHz": 7.84}, "La2": {"Vzz_1e21_V_per_m2": 7.44, "asymmetry": 0.12, "isotope": "139La", "quadrupole_coupling_size_MHz": 37.1, "highest_NQR_line_MHz": 7.93}, "Zn": {"Vzz_1e21_V_per_m2": -1.86, "asymmetry": 0.05, "isotope": "67Zn", "quadrupole_coupling_size_MHz": 5.49, "highest_NQR_line_MHz": 1.65}, "Ga": {"Vzz_1e21_V_per_m2": -0.6, "asymmetry": 0.1, "Vzz_axis": "along b", "isotope": "69Ga", "quadrupole_coupling_size_MHz": 2.48, "highest_NQR_line_MHz": 1.24}}}, "structure": {"cell": {"a": 5.452, "b": 12.256, "c": 16.422}, "sites": [["La", "8h", 0, 0.3577, 0], ["La", "16m", 0, 0.1406, 0.1671], ["Zn", "8i", 0, 0, 0.3326], ["Ga", "4a", 0, 0, 0]], "relaxed_in": "r²SCAN", "starting_structure": "a calculated one from the Alexandria database"}, "ground_state": {"method": "r²SCAN", "program": "dft", "energy_above_hull_meV_per_atom": 20, "magnetic_order": "ferromagnetic"}, "notes_on_the_results": {"notes": ["At Ga, a coarser mesh of k-points changes the gradient by 5%.", "By Löwdin's projections, Ga's p orbital along the axis of Vzz holds 0.81 electrons, and the two across it 0.76 each on average. These counts move charge from anions to cations, so they compare only between sites with like neighbours, and to about 0.03 electron. In our tests an imbalance of under 0.2 electron followed the gradient poorly.", "At La1, La2 and Zn, a coarser mesh of k-points may change the gradient by up to a quarter, or by 0.04 × 10²¹ V/m² where it is small."]}, "run_times": {"this_property": ["r²SCAN single point with electric field gradients, 2 runs (9 atoms, spin-polarised): 65 s (768 k-points) and 2.1 min (1,536 k-points) on 16 vCPUs (AMD EPYC).", "r²SCAN single point (9 atoms, 324 k-points, spin-polarised): 46 s on 16 vCPUs (AMD EPYC).", "Together these used 64 vCPU-minutes."]}}